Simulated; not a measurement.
{"formula": "CaGaO(BO3)", "space_group": "Ccc2", "property": "spontaneous polarisation and its reversal", "method": {"name": "r²SCAN, by the Berry phase along a path from a relaxed non-polar structure, at 0 K", "program": "The DFT code, with our own scripts for that structure, the path, the branch and the barrier", "known_error": "In our tests on 22 ferroelectric phases, the polarisation at 0 K was typically 28% from the one measured at finite temperature and usually too high, by half or more in all five with barriers under 5 meV per atom. At worst it was 6.6 times the measured one in SrBi₂Ta₂O₉ and 3.5 times in Sn₂P₂S₆, or 1.9 and 2.3 times other published values, which we took up only after seeing those misses. No measurement tests the barrier or the field."}, "notes": ["The polarisation is the change from the reference, a non-polar structure halfway to the reversed crystal, on the one branch that the Berry phase follows over 6 points of a path from there to the crystal, which are interpolated and not relaxed. It is the charge that this route carries, and one that moves other atoms, or turns whole molecules, can give another size or the opposite sign.", "The reference was relaxed with its symmetry held, and is given with its own axes, origin and order of sites.", "The shifts of the crystal's sites run from the reference to the crystal, and are measured from the mean of the O atoms.", "The reference is the top of the path. Another route could be easier.", "The ideal field comes from the path's steepest slope of the energy against the polarisation, with the whole crystal turning over at once. Real crystals switch at far lower fields, by moving the walls between domains, if they don't break down first.", "The remaining notes are on the crystal's structure and ground state.", "The gap in r²SCAN is typically 20 to 30% too narrow, by our tests."], "caution": "Some of these results are doubtful; see the notes after them.", "values": {"spontaneous_polarisation_μC_per_cm2": 10.2, "switching_barrier_upper_bound_meV_per_atom": 3.8, "polar_well_depth_upper_bound_meV_per_atom": 3.8, "ideal_switching_field_upper_bound_MV_per_cm": 6.9, "its_components_along_the_axes_μC_per_cm2": {"c": -10.2}, "quanta_between_branches_μC_per_cm2": {"c": 24.9}, "shifts_along_the_polarisation_Å": {"Ca": 0.22, "Ga": 0.08, "B": -0.02, "O1": 0.11, "O2": -0.21, "O3": 0.07, "O4": 0.04}, "reference_band_gap_eV": 4.45, "reference_energy_above_the_crystal_meV_per_atom": 3.8, "reference_structure": {"space_group": "Cccm", "cell": {"a": 8.309, "b": 15.626, "c": 5.844}, "sites": [["Ca", "8l", 0.1428, 0.0911, 0], ["Ga", "8h", 0, 0.2931, 0.25], ["B", "8l", 0.2401, 0.6094, 0], ["O", "8l", 0.0346, 0.2276, 0], ["O", "8l", 0.1301, 0.9434, 0], ["O", "16m", 0.1753, 0.3653, 0.2923]]}}, "structure": {"cell": {"a": 8.302, "b": 15.485, "c": 5.846}, "sites": [["Ca", "8d", 0.1421, 0.0909, 0], ["Ga", "8d", 0.0178, 0.2941, 0.2731], ["B", "8d", 0.24, 0.3917, 0.5401], ["O", "8d", 0.0368, 0.2288, 0.0182], ["O", "8d", 0.129, 0.0569, 0.5735], ["O", "8d", 0.1528, 0.3701, 0.7333], ["O", "8d", 0.1971, 0.3641, 0.3229]], "relaxed_in": "r²SCAN", "starting_structure": "a measured one from the Crystallography Open Database"}, "ground_state": {"method": "r²SCAN", "program": "dft", "energy_above_hull_meV_per_atom": 10, "magnetic_order": "none"}, "notes_on_the_results": {"notes": ["The path has a gap at every point that was calculated.", "The search went on to far references, which take a large shear, or a shift of over 1.2 Å for some atom or 0.56 Å as a root mean square. Their paths' values are printed only for comparison, since a real crystal may well not switch by so long a route.", "A far one, in space group C2/m, lies 511 meV per atom above the crystal. Its unrelaxed path's barrier is 715 meV per atom, and it carries 39.6 μC/cm²."]}, "run_times": {"this_property": ["r²SCAN relaxation, 4 runs (28 atoms): from 7 s (24 k-points, 6 steps) to 16 s (24 k-points, 13 steps) on 16 vCPUs (AMD EPYC), summing to 45 s.", "r²SCAN single point (28 atoms, 120 k-points): 11 s on 16 vCPUs (AMD EPYC).", "r²SCAN single point (14 atoms, 216 k-points): 11 s on 4 vCPUs (AMD EPYC).", "r²SCAN single point with band energies, 2 runs: 10 s (14 atoms, 48 k-points, bands at 121 k-points) and 14 s (28 atoms, 24 k-points, bands at 70 k-points) on 16 vCPUs (AMD EPYC).", "r²SCAN single point with band energies, 2 runs: 8 s (28 atoms, 24 k-points, bands at 5 k-points) and 9 s (14 atoms, 48 k-points, bands at 21 k-points) on 4 vCPUs (AMD EPYC).", "r²SCAN single point with Berry-phase polarisation, 6 runs (28 atoms, 45 k-points): 51 to 88 s each on 4 vCPUs (AMD EPYC), summing to 7.5 min.", "r²SCAN single point with Berry-phase polarisation, 11 runs (28 atoms, 96 k-points): 42 to 83 s each on 16 vCPUs (AMD EPYC), summing to 12 min.", "Together these used 4.0 vCPU-hours."]}}